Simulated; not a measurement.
{"formula": "IrAl3", "space_group": "P6_3/mmc", "property": "relaxed structure and formation energy", "method": {"name": "r²SCAN", "program": "dft", "known_error": "On alloys and other crystals with few anions or none in our tests, it missed measured formation enthalpies by 0.05 eV per atom and volumes by 1.5% on average."}, "notes": ["A learned potential took the relaxation's first steps, and DFT finished it. No distortion of lower symmetry was looked for, except any that an order of spins or orbitals brings, so the crystal may be unstable against one.", "The values with spin–orbit coupling rest on a further run, with no atom moved. All the others leave it out.", "The hull is built from a list of measured and predicted phases of these elements, in the same method. Most of those were relaxed by a learned potential and then loosely by DFT, which in a few left the potential's cell as it was.", "In our tests the cohesive energies of 22 transition metals missed by 0.4 eV per atom on average, and a compound carries its elements' errors in proportion.", "The states at the Fermi level are averaged over about 0.1 eV.", "A label such as Al1 counts that element's sites, in the structure's order.", "The formation energy is relative to fcc Ir and fcc Al."], "structure": {"cell": {"a": 4.271, "c": 7.743}, "sites": [["Ir", "2c", "1/3", "2/3", 0.25], ["Al", "2b", 0, 0, 0.25], ["Al", "4f", "1/3", "2/3", 0.5798]], "relaxed_in": "r²SCAN", "before_relaxation": {"source": "a calculated one from the Materials Project", "space_group": "P6_3/mmc", "cell": {"a": 4.27, "c": 7.741}, "sites": [["Ir", "2c", "1/3", "2/3", 0.25], ["Al", "2b", 0, 0, 0.25], ["Al", "4f", "1/3", "2/3", 0.5799]]}}, "values": {"formation_energy_eV_per_atom": -0.742, "energy_above_hull_meV_per_atom": 0, "cohesive_energy_eV_per_atom": 5.22, "band_gap_eV": 0.0, "states_at_fermi_level_per_eV_per_atom": 0.22, "unenhanced_sommerfeld_coefficient_mJ_per_K2_per_mol_of_atoms": 0.52, "density_g_per_cm3": 7.42, "volume_Å3_per_atom": 15.29, "magnetic_order": "none", "formation_energy_with_spin_orbit_eV_per_atom": -0.735, "band_gap_with_spin_orbit_eV": 0.0, "states_at_fermi_level_with_spin_orbit_per_eV_per_atom": 0.23, "dimensions_of_bonding": 3, "is_polar": false, "nearest_neighbours_Å": {"Ir–Al": 2.47}, "neighbours": {"Ir": "11 Al (3 at 2.47, 2 at 2.55 and 6 at 2.80 Å)", "Al1": "3 Ir at 2.47 Å and 6 Al at 2.80 Å", "Al2": "4 Ir (1 at 2.55 and 3 at 2.80 Å) and 7 Al (1 at 2.64, 3 at 2.76 and 3 at 2.80 Å)"}, "lowest_mixture_of_other_formulas": [{"formula": "Ir8Al21", "space_group": "I4_1/a", "share_of_atoms": 0.725, "formation_energy_eV_per_atom": -0.795, "structure_is_by_analogy": true}, {"formula": "Ir2Al9", "space_group": "P2_1/c", "share_of_atoms": 0.275, "formation_energy_eV_per_atom": -0.549, "structure_is_from": "the Materials Project"}], "energy_above_that_mixture_meV_per_atom": -15}, "notes_on_the_results": {"notes": ["Learned potentials relaxed some other structures of this formula and put them higher, and DFT didn't calculate them. The nearest is in space group Pm-3n, and is estimated to lie about 100 meV per atom higher.", "The relaxed crystal is itself among the listed phases, one from the Materials Project, and the Materials Project or the COD lists a sample in its space group.", "No moments survive from a start with parallel spins.", "Its electrons could fill whole bands, but these overlap the next by at least 1.43 eV."]}, "run_times": {"relaxation_and_ground_state": ["r²SCAN single point, 4 runs (8 atoms): from 6 s (320 k-points, light settings) to 17 s (1,008 k-points) on 4 vCPUs (Intel Xeon), summing to 46 s.", "r²SCAN relaxation (8 atoms, 405 k-points, 5 steps): 30 s on 4 vCPUs (Intel Xeon).", "r²SCAN single point with band energies (8 atoms, 405 k-points, bands at 155 k-points): 22 s on 4 vCPUs (Intel Xeon).", "r²SCAN single point with density of states (8 atoms, 196 k-points, 1,568-point k-mesh for the density of states): 7 s on 4 vCPUs (Intel Xeon 6975P-C).", "r²SCAN+SOC single point with density of states (8 atoms, 196 k-points, 1,568-point k-mesh for the density of states): 4 s on one H100 GPU.", "Together these used 7.0 vCPU-minutes and 4 s of an H100."]}}